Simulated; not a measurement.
{"formula": "PtAs2", "space_group": "Pa-3", "property": "an insulator's quasiparticle gap, as photoemission measures it", "method": {"name": "G₀W₀, starting from the crystal as relaxed in r²SCAN", "program": "dft", "settings": {"start": "HSE06"}, "as_run": ["G₀W₀ from HSE06, by the DFT code, on the structure that r²SCAN relaxed in the DFT code, with the screening's full dependence on frequency and without spin–orbit coupling or phonons."], "by_quantity": ["band gap, least direct gap: G₀W₀ from HSE06"], "in_general": "One step of many-body perturbation theory corrects a starting functional's band edges for screened exchange and correlation. Excitons, phonons and spin–orbit coupling, which usually lower absorption edges, are left out. Started from r²SCAN it averaged 0.1 eV above 24 simple solids' measured gaps, and started from HSE06 0.3, scattering by 0.2. Those tests extrapolated the basis, where this calculation takes the DFT code's correction for it, and their errors needn't hold where compact d or f levels form a band edge. The DFT code calculates the quasiparticle levels. Our own scripts extrapolate them in k-points, apply the DFT code's correction for the incomplete basis, interpolate the corrections onto the crystal's denser bands, and for heavy atoms may estimate spin–orbit coupling from its effect in r²SCAN."}, "notes": ["G₀W₀ from HSE06, by the DFT code, on the structure that r²SCAN relaxed in the DFT code, with the screening's full dependence on frequency and without spin–orbit coupling or phonons."], "caution": "Some of these results are doubtful; see the notes after them.", "values": {"band_gap_by_G₀W₀_from_HSE06_in_eV": 0.56, "least_direct_gap_by_G₀W₀_from_HSE06_in_eV": 1.33, "excess_of_the_least_direct_gap_over_the_band_gap_by_G₀W₀_from_HSE06_in_eV": 0.76}, "structure": {"cell": {"a": 6.009}, "sites": [["Pt", "4a", 0, 0, 0], ["As", "8c", 0.384, 0.384, 0.384]], "relaxed_in": "r²SCAN", "starting_structure": "a measured one from the Crystallography Open Database"}, "notes_on_the_results": {"notes": ["Band gap by G₀W₀: 0.56 eV, indirect, from a point near k = (0.37, 0.37, 0) to R. The least direct gap is 1.33 eV, at R. Here k is in the reciprocal axes of the conventional cell.", "In HSE06, G₀W₀'s two edge states lie 0.61 eV apart. With bare exact exchange in place of HSE06's exchange and correlation they would lie 4.1 eV apart, so screening takes back 3.5 eV. The quasiparticles' weights Z are 0.80 at the top and 0.79 at the bottom.", "Convergence: 54 k-points, with the screening and the empty bands cut off at 100 eV, give an unconverged 1.03 eV between the final edge states. Extrapolating the mesh, from 32 and 54 points, changes that by +0.01 eV. The DFT code's own correction for the incomplete basis, taken from two further runs on that finer mesh, one without it and one with it and with the program's own choice of bands and screening cutoff, changes those states' separation by −0.48 eV. An edge lies between the mesh's points, where the correction is interpolated. The numerical error is about ±0.25 eV, mostly from the basis. That error's share from the basis isn't measured for this crystal, but is taken as 40% of the correction, and at least 0.25 eV.", "The compact d levels of Pt converge very slowly with the basis in GW, so where they form a band edge, the gap rests on the DFT code's correction for that basis, and may be off by a few tenths of an eV. But its accuracy isn't established for Pt, where the error may be larger. Spin–orbit coupling changes r²SCAN's gap by under 0.02 eV."], "on_the_method": {"caveats": ["The compact d levels of Pt converge very slowly with the basis in GW, so where they form a band edge, the gap rests on the DFT code's correction for that basis, and may be off by a few tenths of an eV. But its accuracy isn't established for Pt, where the error may be larger.", "An edge lies between the mesh's points, where the correction is interpolated. The numerical error is about ±0.25 eV, mostly from the basis. That error's share from the basis isn't measured for this crystal, but is taken as 40% of the correction, and at least 0.25 eV."], "uncertainty_of_the_calculation": {"band gap": "0.25 eV"}}}, "run_times": {"this_calculation": ["G₀W₀@HSE06 quasiparticle energies with their ground state, 2 runs (12 atoms, 589 bands, 100 eV screening cutoff): 7.2 min (32 k-points) and 16 min (54 k-points) on 16 vCPUs (AMD EPYC).", "G₀W₀@HSE06 quasiparticle energies without the basis correction, with their ground state (12 atoms, 54 k-points, 589 bands, 100 eV screening cutoff): 1.9 min on 16 vCPUs (Intel Xeon).", "G₀W₀@HSE06 quasiparticle energies with the basis correction, with their ground state (12 atoms, 54 k-points, 409 bands, 100 eV screening cutoff): 1.7 min on 16 vCPUs (Intel Xeon).", "r²SCAN single point with band energies, 2 runs (12 atoms, 5×5×5 k-mesh): 7 s (bands at 8 k-points) and 11 s (bands at 2 k-points) on 4 vCPUs (AMD EPYC).", "r²SCAN+SOC single point with band energies (12 atoms, 5×5×5 k-mesh, with a search for the band edges over many further k-points): 2.6 min on 16 vCPUs (AMD EPYC).", "Together these used 7.8 vCPU-hours."]}}